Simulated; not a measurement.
{"formula": "Ca2InMoO6", "space_group": "C2/m", "property": "relaxed structure and formation energy", "method": {"name": "r²SCAN+U (U = 2.7 eV on Mo)", "program": "dft", "known_error": "On oxides and halides with a U in our tests, it missed measured formation enthalpies by 0.03 eV per atom and volumes by 1% on average. Its competing phases and elements may have used any of our builds. Put on one zero, their energies agreed within 0.13 meV per atom in nine of ten, but about one magnetic run in fifty ended in another state."}, "notes": ["A learned potential took the relaxation's first steps, and DFT finished it. No distortion of lower symmetry was looked for, except any that an order of spins or orbitals brings, so the crystal may be unstable against one.", "The hull is built from a list of measured and predicted phases of these elements, in the same method. Most of those were relaxed by a learned potential and then loosely by DFT, which in a few left the potential's cell as it was.", "The energies of the metals with a U, and of O₂, F₂ and Cl₂, each have a shift that is fitted to measured formation enthalpies.", "A label such as O1 counts that element's sites, in the structure's order.", "The formation energy is relative to fcc Ca, tetragonal In, Mo's fitted energy and O₂'s fitted energy.", "Our list of phases has no other structure of this formula, so none was compared.", "Its gap is called direct or indirect in the zone of the magnetic cell, which is twice as large as the crystal's primitive cell and folds its bands.", "The gap in r²SCAN+U may be too narrow, but a U on Mo or W can also open a gap in a crystal that is really a metal.", "r²SCAN+U can choose the wrong magnetic order, or give one to a crystal that really has none.", "A U can give moments to a compound with one d electron that really has none, as it does the metal SrVO₃, and VO₂, whose ions really pair."], "caution": "Some of these results are doubtful; see the notes after them.", "structure": {"cell": {"a": 9.661, "b": 5.677, "c": 5.614, "beta": 125.44}, "sites": [["Ca", "4i", 0.2495, 0, 0.7205], ["In", "2a", 0, 0, 0], ["Mo", "2d", 0, 0.5, 0.5], ["O", "4i", 0.2707, 0, 0.1596], ["O", "8j", 0.0644, 0.2566, 0.3218]], "relaxed_in": "r²SCAN+U (U = 2.7 eV on Mo)", "before_relaxation": {"source": "a calculated one from the Alexandria database", "space_group": "C2/m", "cell": {"a": 9.807, "b": 5.757, "c": 5.666, "beta": 125.21}, "sites": [["Ca", "4i", 0.2497, 0, 0.7183], ["In", "2a", 0, 0, 0], ["Mo", "2d", 0, 0.5, 0.5], ["O", "4i", 0.271, 0, 0.1562], ["O", "8j", 0.0666, 0.2562, 0.3237]]}}, "values": {"formation_energy_eV_per_atom": -2.559, "energy_above_hull_meV_per_atom": 51, "band_gap_eV": 1.29, "gap_is_direct": false, "least_direct_gap_eV": 1.36, "density_g_per_cm3": 5.12, "volume_Å3_per_atom": 12.54, "magnetic_order": "antiferromagnetic", "kind_of_order_is_decided_in_this_method": true, "net_moment_μB_per_formula_unit": 0.0, "dimensions_of_bonding": 3, "is_polar": false, "nearest_neighbours_Å": {"Mo–O": 1.91, "In–O": 2.11, "Ca–O": 2.35}, "neighbours": {"Ca": "7 O (1 at 2.35, 4 at 2.39 and 2 at 2.95 Å) [5 more O at 3.25 to 3.27 Å]", "In": "6 O (4 at 2.11 and 2 at 2.22 Å) [InO₆ octahedron]", "Mo": "6 O (2 at 1.91 and 4 at 2.00 Å) [MoO₆ octahedron]", "O1": "1 Mo at 1.91 Å, 1 In at 2.22 Å and 3 Ca (1 at 2.35 and 2 at 2.95 Å)", "O2": "1 Mo at 2.00 Å, 1 In at 2.11 Å (Mo–O–In 151°) and 2 Ca at 2.39 Å"}, "shortest_distances_of_other_pairs_Å": {"Ca–Mo": 3.3, "Ca–In": 3.3, "Ca–Ca": 3.77, "In–Mo": 3.94}, "lowest_mixture_of_other_formulas": [{"formula": "CaIn2O4", "space_group": "Pnma", "share_of_atoms": 0.35, "formation_energy_eV_per_atom": -2.349, "structure_is_by_analogy": true}, {"formula": "Ca3MoO6", "space_group": "R-3", "share_of_atoms": 0.25, "formation_energy_eV_per_atom": -2.917, "structure_is_from": "Alexandria"}, {"formula": "CaMoO3", "space_group": "P2_1/c", "share_of_atoms": 0.25, "formation_energy_eV_per_atom": -2.637, "structure_is_from": "the Materials Project"}, {"formula": "CaMoO4", "space_group": "I4_1/a", "share_of_atoms": 0.15, "formation_energy_eV_per_atom": -2.662, "structure_is_from": "the Materials Project"}], "energy_above_that_mixture_meV_per_atom": 51}, "notes_on_the_results": {"notes": ["Through its 7 O, Ca shares edges with 4 Ca, 3 In and 3 Mo, and corners with 2 Ca, 1 In and 1 Mo. Through its 6 O, In shares edges with 6 Ca, and corners with 2 Ca and 6 Mo. Through its 6 O, Mo shares edges with 6 Ca, and corners with 2 Ca and 6 In.", "Occupations of the d shells' natural orbitals, out of 1 for each spin, with U = 2.7 eV on Mo: Mo, majority 0.98, 0.41, 0.37, 0.34, 0.33 and minority 0.38, 0.37, 0.30, 0.29, 0.23.", "The electrons with a U may settle in several states, and this is the lowest that a search found in this cell."]}, "run_times": {"relaxation_and_ground_state": ["The learned potential PET-MAD, first guess at the structure, which DFT may not use (10 atoms): 15 s on 4 vCPUs (AMD EPYC).", "r²SCAN+U single point, 6 runs: from 9 s (10 atoms, 4×4×4 k-mesh, light settings) to 19 s (10 atoms, 4×4×4 k-mesh, spin-polarised) on 4 vCPUs (AMD EPYC), summing to 82 s.", "r²SCAN+U single point, 6 runs (20 atoms, spin-polarised): from 7 s (32 k-points, light settings) to 29 s (196 k-points) on 16 vCPUs (AMD EPYC), summing to 73 s.", "r²SCAN+U search for the lowest filling of the orbitals, 2 runs (spin-polarised, light settings): 13 s (20 atoms, 12 k-points) and 2.0 min (10 atoms, 3×3×3 k-mesh) on 4 vCPUs (AMD EPYC).", "r²SCAN+U relaxation, 4 runs (10 atoms, spin-polarised): from 20 s (5×5×5 k-mesh, 6 steps) to 41 s (7×7×7 k-mesh, 2 steps) on 16 vCPUs (AMD EPYC), summing to 2.0 min.", "r²SCAN+U single point with band energies, 2 runs (20 atoms, 196 k-points, spin-polarised): 37 s (bands at 59 k-points) and 45 s (bands at 148 k-points) on 16 vCPUs (AMD EPYC).", "Together these used 89 vCPU-minutes."]}}